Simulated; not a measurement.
{"formula": "MgHg2Se2S", "space_group": "Cmc2_1", "property": "lattice thermal conductivity", "of": {"temperature_K": 600}, "method": {"name": "the phonons' Boltzmann equation with three-phonon, four-phonon and isotope scattering, and wave-like tunnelling between branches, on forces from r²SCAN+rVV10", "program": "The DFT code, phono3py 4.13 and FourPhonon 1.3, with our own scripts for the force constants", "known_error": "In our tests near 300 K, some in PBEsol, crystals that were too anharmonic for this method or had imaginary modes came out at 0.3 to 4 times the measured value."}, "notes": ["Mg and Hg are ordered here on sites with like surroundings, over which a real sample may mix them at random. The conductivity is the ordered model's. Scattering by disorder is left out, so the disordered alloy's may be several times lower, above all where it mixes unlike masses.", "Wavevectors q are in the reciprocal axes of the conventional cell.", "The values leave out spin–orbit coupling.", "The remaining notes are on the crystal's structure and ground state.", "Without spin–orbit coupling, a narrow gap in r²SCAN+rVV10 of a compound of Sb, Te, Hg or Tl can be too wide as well as too narrow."], "caution": "Some of these results are doubtful; see the notes after them.", "values": {"conductivity_W_per_m_K": null}, "structure": {"cell": {"a": 12.689, "b": 7.304, "c": 6.915}, "sites": [["Mg", "4a", 0, 0.1529, 0], ["Hg", "8b", 0.1619, 0.3232, 0.4789], ["Se", "8b", 0.1591, 0.3288, 0.8652], ["S", "4a", 0, 0.1498, 0.3524]], "relaxed_in": "r²SCAN+rVV10", "starting_structure": "a calculated one from the Alexandria database"}, "ground_state": {"method": "r²SCAN+rVV10", "program": "dft", "energy_above_hull_meV_per_atom": 85, "magnetic_order": "none"}, "notes_on_the_results": {"notes": ["The conductivity isn't settled, since in displacements as large as thermal motion's at 600 K the cubic forces are 37.7% of the harmonic ones, and we trust force constants of the lattice at rest only up to 30%. The fitted force constants give no imaginary phonon.", "Its phonons' widths are on average 21.9% of their frequencies, counting none as over 100%, where we trust this perturbation theory only up to 8%. Without four-phonon scattering, whose calculated rates are unsure once they are so high, the mean width would be 9.5%. The solution itself came to 0.31 W/(m K), as a mean over directions. That and the figures below may be far off, and count as no values. In our tests, crystals that were too anharmonic mostly came out at 0.4 to 0.9 times their measured conductivities, but CuI at 4 times. The force constants were fitted to the forces in 118 randomly displaced supercells, with Born charges found by perturbation theory with r²SCAN.", "By direction, the solution came to 0.29 W/(m K) along a, 0.30 along b and 0.36 along c.", "The heat capacity is 1.53 MJ/(m³ K). In displacements as large as classical thermal motion's, the cubic forces are 38% of the harmonic ones. The strongest bonds set that figure, which says little of a loosely held atom. Over all the modes, most of which carry little heat, the phonons' widths are on average 21.9% of their frequencies, and would be 9.5% without four-phonon scattering. Four-phonon collisions make 53% of the scattering of those that carry the heat.", "Half of the heat is carried by phonons below 17 cm⁻¹, and nine tenths below 182, in a spectrum that reaches 376 and whose widest gap runs from 197 to 218. Half is carried by free paths of over 2.8 nm, in modes that hold 0.47% of the heat capacity. Half is carried by phonons that are faster than 1.2 km/s, and half by those that live longer than 1.9 ps. These medians follow whichever modes still carry the heat, so more scattering can raise them.", "By frequency, in steps of 50 cm⁻¹ from zero, the shares of the heat are 66, 14, 8, 4, 1 and 3%, with 5% above 300. By branch, counted from the lowest at each wavevector, the first 6 carry 27, 24, 2, 1, 2 and 1%, and the other 30 together 42%.", "These are the 8 modes with the largest shares of the heat on this mesh of 810 wavevectors, each with its number of equivalent wavevectors, its frequency, speed and lifetime, and their joint share: branch 1 at q = (1/5, 0, 0), ×2, 7 cm⁻¹, 1.5 km/s, 54 ps, 5.4%; branch 2 at q = (1/5, 0, 0), ×2, 8 cm⁻¹, 1.4 km/s, 40 ps, 3.5%; branch 1 at q = (0, 1/9, 0), ×2, 7 cm⁻¹, 1.4 km/s, 40 ps, 3.4%; branch 1 at q = (0, 1/9, 1/9), ×4, 10 cm⁻¹, 1.3 km/s, 25 ps, 3.2%; branch 2 at q = (0, 1/9, 1/9), ×4, 12 cm⁻¹, 1.8 km/s, 13 ps, 3.2%; branch 2 at q = (0, 0, 1/9), ×2, 7 cm⁻¹, 1.2 km/s, 44 ps, 3.2%; branch 2 at q = (1/5, 1/9, 1/9), ×8, 13 cm⁻¹, 1.6 km/s, 8.5 ps, 2.9%; branch 1 at q = (0, 0, 1/9), ×2, 6 cm⁻¹, 1.2 km/s, 40 ps, 2.7%. The modes nearest Γ also stand for the longer waves that the mesh misses, so their shares, and those of the lowest frequencies, depend on the mesh. The four-phonon rates are sampled at random, so the lifetime and share of a mode that is scattered mostly that way can be far off.", "It would be 74% higher without four-phonon scattering, the same with one isotope of each element, and the same by relaxation times. Tunnelling between modes gives 60% of it, or 0.19 W/(m K), which is left out of the shares of the heat above. Our own correction for the longest sound waves, which phono3py's mesh samples poorly, gives 6% of the conductivity. In grains of 100 nm, whose walls scatter every phonon, it is 0.30 W/(m K), or 97% as much. Of the heat in those grains, tunnelling aside, half is carried below 27 cm⁻¹ and nine tenths below 193, and the lowest three branches carry 46%. With the bulk crystal's tunnelling, the conductivity within such a grain is 0.27 W/(m K) along a, 0.28 along b and 0.34 along c. Tunnelling isn't calculated again for the mean values without four-phonon scattering, with one isotope of each element and in grains, but is held at 0.19 W/(m K).", "By the fitted force constants, the lowest optical mode at Γ is 21 cm⁻¹, moving the atoms mostly along b, with 83% of its kinetic energy on Hg and 16% on Se; and the lowest mode of the waves that double the cell, at q = (0, 0, 1/2), is 16 cm⁻¹, with 84% of its kinetic energy on Hg and 16% on Se. Under 40 cm⁻¹ the fit can be off by tens of cm⁻¹, and can hide a weak instability.", "At 600 K its phonons are strongly damped. Heat then also shifts their frequencies, which is left out, and can change the value by a third or more.", "A separate calculation of its harmonic spectrum, by frozen waves, found no imaginary mode at its own wavevectors."]}, "run_times": {"this_property": ["Drawing of randomly displaced supercells: 1 s on 4 vCPUs (Intel Xeon).", "r²SCAN+rVV10 single point, 122 runs: from 12 s (36 atoms, 2×2×2 k-mesh) to 75 s (60 atoms, 6 k-points) on 16 vCPUs (AMD EPYC), summing to 52 min.", "r²SCAN DFPT permittivity and Born charges with their ground state (12 atoms, 120 k-points, further k-points of its own for the field's response): 6 s on one H100 GPU.", "phono3py and FourPhonon, phonon Boltzmann transport with three-phonon scattering and randomly sampled four-phonon processes, after a fit of force constants to given forces (12 atoms, 810 three-phonon q-points): 3.7 min on 16 vCPUs (Intel Xeon).", "Together these used 15 vCPU-hours and 6 s of an H100."]}}